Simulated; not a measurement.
{"formula": "Cs2YbMgAs2", "space_group": "P-4m2", "property": "electric field gradients and quadrupole couplings", "method": {"name": "r²SCAN+rVV10", "program": "dft", "known_error": "In our tests on 74 crystals, 83 quadrupole couplings of various elements lay typically 10% from the measured ones, and within 25% four times in five, though small ones can be far off."}, "notes": ["The gradients are for atoms at rest. Vzz is the tensor's principal value of largest size. A coupling is the size of eQVzz/h, for the isotope's tabulated quadrupole moment Q (Stone, IAEA, INDC(NDS)-0833, 2021).", "Spin–orbit coupling is left out, which can move the gradients at and beside Yb. In our tests it moved some heavy elements' by next to nothing, and Bi's in Bi₂Se₃ by over half.", "The remaining notes are on the crystal's structure and ground state.", "r²SCAN binds trivalent Yb too weakly, by about 0.6 eV for each Yb atom beyond its usual error, and divalent YbCl₂ by 0.4, in our tests against measurement.", "r²SCAN puts ytterbium's filled 4f states too high, so the real gap may be much wider than r²SCAN's."], "structure": {"cell": {"a": 4.831, "c": 8.41}, "sites": [["Cs", "2g", 0, 0.5, 0.3674], ["Yb", "1a", 0, 0, 0], ["Mg", "1b", 0.5, 0.5, 0], ["As", "2g", 0, 0.5, 0.8248]], "relaxed_in": "r²SCAN+rVV10", "starting_structure": "a calculated one from the Open Quantum Materials Database"}, "values": {"sites": {"Cs": {"Vzz_1e21_V_per_m2": 1.42, "asymmetry": 0.24, "isotope": "133Cs", "quadrupole_coupling_size_MHz": 0.118, "highest_NQR_line_MHz": 0.025}, "Yb": {"Vzz_1e21_V_per_m2": null}, "Mg": {"Vzz_1e21_V_per_m2": 1.06, "asymmetry": 0.0, "isotope": "25Mg", "quadrupole_coupling_size_MHz": 5.11, "highest_NQR_line_MHz": 1.53}, "As": {"Vzz_1e21_V_per_m2": -11.3, "asymmetry": 0.7, "Vzz_axis": "at right angles to c", "isotope": "75As", "quadrupole_coupling_size_MHz": 84.6, "highest_NQR_line_MHz": 45.7}}}, "ground_state": {"method": "r²SCAN+rVV10", "program": "dft", "energy_above_hull_meV_per_atom": 0, "magnetic_order": "none"}, "notes_on_the_results": {"notes": ["In 10²¹ V/m², Vzz comes out as +9.17 (asymmetry 0.00) at Yb. That isn't given as a value, since the f shell may be partly filled, and this calculation can't be relied on for which of its orbitals are filled.", "By Löwdin's projections, As's p orbital along the axis of Vzz holds 1.44 electrons, and the two across it 1.36 each on average. These counts move charge from anions to cations, so they compare only between sites with like neighbours, and to about 0.03 electron. In our tests an imbalance of under 0.2 electron followed the gradient poorly.", "The remaining notes are on the crystal's structure and ground state.", "Spin–orbit coupling takes the ground state's density of states at the Fermi level from 0.00 to 5.84 per eV per atom."]}, "run_times": {"this_property": ["r²SCAN+rVV10 single point with electric field gradients (6 atoms, 2,016 k-points): 17 s on 16 vCPUs (AMD EPYC).", "r²SCAN+rVV10 single point with electric field gradients (6 atoms, 968 k-points): 23 s on 4 vCPUs (AMD EPYC).", "r²SCAN+rVV10 single point (6 atoms, 432 k-points): 20 s on 4 vCPUs (AMD EPYC).", "Together these used 7.4 vCPU-minutes."]}}